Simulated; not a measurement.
{"formula": "NbV0.25P0.75O5", "space_group": "Pnma", "property": "random alloy", "of": {"alloy": "NbV1-xPxO5", "x": 0.75}, "method": {"name": "r²SCAN on a special quasirandom cell of 112 atoms, at 0 K and without the entropy of mixing; the gap is HSE06's without spin–orbit coupling, self-consistent on one k-point, plus what a dense mesh adds in the end members, and with degenerate band edges averaged", "program": "The DFT code, and icet 4.0 for the arrangement", "known_error": "In our tests on 25 oxides of early transition metals to which it gave 2 to 4 eV, HSE06 missed the measured gap, mostly an edge of absorption, by 0.4 eV on average, and was usually too wide."}, "notes": ["In our tests two codes' mixing energies differed by up to 1.3 meV per atom, which here would be 0.05 eV in the interaction parameter.", "The cell holds only 4 V atoms, so it is a rough stand-in for a random alloy, above all for the bowing.", "The distances are means over each shared site's 4 nearest atoms.", "Coordinates of k are in the reciprocal axes of the conventional cell."], "caution": "Some of these results are doubtful; see the notes after them.", "structure": {"cell": {"a": 11.395, "b": 5.354, "c": 6.729}, "sites": [["Nb", "4c", 0.0614, 0.25, 0.1642], [{"V": 0.25, "P": 0.75}, "4c", 0.3457, 0.25, 0.9694], ["O", "4a", 0, 0, 0], ["O", "4c", 0.2127, 0.25, 0.0249], ["O", "4c", 0.4195, 0.25, 0.1663], ["O", "8d", 0.127, 0.5127, 0.3483]], "relaxed_in": "r²SCAN", "starting_structure": "one between the relaxed NbVO5 and NbO(PO4), both begun in the structure of NbVO5, which is a calculated one from the Materials Cloud three-dimensional crystals database, as copied in the data set Massive Atomic Diversity"}, "values": {"band_gap_eV": 3.83, "band_gap_with_spin_orbit_eV": 3.82, "gap_type": null, "valence_top_at": "zone-boundary point k = (0.5, 0, 0.5)", "conduction_bottom_at": "Γ", "least_direct_gap_eV": 3.85, "bowing_at_this_x_eV": -1.03, "end_members_gaps_in_this_structure_eV": {"NbVO5": 3.27, "NbO(PO4)": 3.76}, "mixing_energy_meV_per_atom": 4.2, "interaction_parameter_eV_per_shared_site": 0.157, "formation_energy_eV_per_atom": -2.694, "density_g_per_cm3": 3.38, "volume_Å3_per_atom": 14.66, "volume_above_vegards_law_percent": -2.8, "mean_nearest_neighbour_distances_Å": {"V–O": 1.7, "P–O": 1.53}}, "ground_state": {"method": "r²SCAN", "program": "dft", "energy_above_hull_meV_per_atom": 6}, "notes_on_the_results": {"notes": ["The gap lies 0.2 eV above the line between the end members', which may come from a distortion that they weren't free to make, or from so small a cell's lack of the clusters that would narrow it. The bowing is in the same doubt.", "The direct and indirect gaps are too close to tell which is the smaller.", "By a learned potential, NbVO5 would distort in this structure and gain 1 meV per atom. Its energy and volume leave that out, while the alloy's cell was free to distort, so the mixing energy may be too low, and the departure from Vegard's law may be the distortion's.", "By a learned potential, NbO(PO4) would distort in this structure and gain 4 meV per atom. Its energy and volume leave that out, while the alloy's cell was free to distort, so the mixing energy may be too low, and the departure from Vegard's law may be the distortion's.", "The structure is the supercell's average, in NbVO5's symmetry, and the atoms lie up to 0.56 Å from its sites. A learned potential took the relaxation's first steps, and DFT finished it.", "The formation energy is relative to bcc Nb, black P (measured enthalpies usually start from red P or else from white P, which lies higher), bcc V and O₂ molecules."]}, "run_times": {"this_property": ["The learned potential PET-OMat, first guess at the structure, which DFT may not use (28 atoms): 16 s on 4 vCPUs (Intel Xeon).", "r²SCAN single point, 2 runs (28 atoms): 26 s (80 k-points) and 32 s (24 k-points, spin-polarised) on 4 vCPUs.", "r²SCAN relaxation (28 atoms, 24 k-points, 7 steps): 17 s on 4 vCPUs (Intel Xeon 6975P-C).", "r²SCAN single point with band energies (28 atoms, 24 k-points, bands at 60 k-points): 3 s on one H100 GPU.", "r²SCAN single point with band energies (28 atoms, 24 k-points, bands at 22 k-points): 25 s on 4 vCPUs (Intel Xeon 6975P-C).", "The learned potential PET-MAD, first guess at the structure, which DFT may not use (28 atoms): 12 s on 4 vCPUs (AMD EPYC).", "r²SCAN single point, 3 runs (28 atoms): from 21 s to 25 s (both of those: 32 k-points) on 4 vCPUs (AMD EPYC), summing to 68 s.", "r²SCAN single point (28 atoms, 108 k-points): 11 s on 16 vCPUs (AMD EPYC).", "r²SCAN relaxation, 2 runs: 10 s (28 atoms, 24 k-points, 5 steps) and 92 s (112 atoms, 2×2×2 k-mesh, 7 steps) on 16 vCPUs (AMD EPYC).", "r²SCAN single point with band energies, 3 runs: from 7 s (28 atoms, 24 k-points, bands at 15 k-points) to 12 s (112 atoms, 1 k-point, bands at 2 k-points) on 16 vCPUs (AMD EPYC), summing to 30 s.", "r²SCAN single point with band energies, 3 runs (28 atoms): from 11 s (4 k-points, bands at 3 k-points) to 17 s (24 k-points, bands at 10 k-points) on 4 vCPUs (AMD EPYC), summing to 40 s.", "The learned potential PET-MAD, relaxations of the shaken end members, with the choice of their supercell (112 atoms): 4.0 min on 4 vCPUs (AMD EPYC).", "HSE06 single point with band energies, 4 runs (28 atoms, bands at 3 k-points): from 24 s (4 k-points) to 36 s (24 k-points) on 16 vCPUs (AMD EPYC), summing to 2.0 min.", "icet and the learned potential PET-MAD, search for a special quasirandom structure, and its relaxation to start DFT from (112 atoms): 3.1 min on 4 vCPUs (AMD EPYC).", "r²SCAN+SOC single point with band energies, 2 runs (28 atoms, 4 k-points, bands at 3 k-points): 9 to 10 s each on 16 vCPUs (AMD EPYC).", "HSE06 single point with unfolded bands (112 atoms, 1 k-point, bands at 2 k-points): 17 min on 16 vCPUs (AMD EPYC).", "Together these used 6.5 vCPU-hours and 3 s of an H100.", "Its runs, timed or not, include those on its pure end members."]}}